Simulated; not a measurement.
{"formula": "CrS", "space_group": "P6_3/mmc", "property": "relaxed structure and ground state", "method": {"name": "vdW-DF-cx", "program": "VASP 6.6.1", "in_general": "The crystal is relaxed with density functional theory in VASP, a plane-wave PAW code, using vdW-DF-cx, a nonlocal van der Waals functional, with spin. DFT starts from a learned potential's guess (PET-MAD or PET-OMat) where that lies near the starting structure, and from the starting structure too where the guess goes far. A few collinear magnetic orders are tried wherever a moment survives, and the relaxation keeps the starting symmetry unless such an order lowers it. All this is at 0 K, for perfectly ordered crystals, without zero-point energy, spin–orbit coupling or a Hubbard U. VASP gives the energies, forces and stresses, and our own optimiser moves the atoms and the cell, with the stress corrected for the finite cutoff.", "caveats": ["This functional's exchange is a GGA's, which makes a magnetic insulator's gap far too narrow, or closes it. In our test rev-vdW-DF2 gave NiCl₂ 1.0 eV, where HSE06 gave 4.2.", "The ground state's runs didn't search the filling of the open d or f shell, so a state of lower energy, perhaps with a gap, may have been missed."]}, "notes": ["This functional's exchange is a GGA's, which makes a magnetic insulator's gap far too narrow, or closes it. In our test rev-vdW-DF2 gave NiCl₂ 1.0 eV, where HSE06 gave 4.2."], "values": {"volume_Å3_per_atom": 13.64, "density_g_per_cm3": 5.12, "formation_energy_eV_per_atom": -0.58, "band_gap_eV": 0.0, "magnetic_order": "antiferromagnetic", "net_spin_moment_μB_per_formula_unit": 0.0, "largest_atomic_spin_moment_μB": 2.3}, "structure": {"cell": {"a": 3.326, "c": 5.698}, "sites": [["Cr", "2a", 0, 0, 0], ["S", "2c", "1/3", "2/3", 0.25]], "relaxed_in": "vdW-DF-cx", "starting_structure": "a measured one from the Crystallography Open Database", "before_relaxation": {"space_group": "C2/c", "cell": {"a": 3.826, "b": 5.913, "c": 6.089, "beta": 101.6}, "sites": [["Cr", "4a", 0, 0, 0], ["S", "4e", 0, 0.32, 0.25]]}}, "measured": ["The calculation began from the structure of COD 9007443 (Jellinek, Acta Crystallographica, 1957, doi:10.1107/S0365110X57002200)."], "notes_on_the_results": {"notes": ["Relaxed CrS: space group P6_3/mmc, 4 atoms in the primitive cell, 13.64 Å³ per atom, 5.12 g/cm³", "The crystal began in space group C2/c with 4 atoms in the primitive cell, and ended within 0.03 Å of this higher symmetry.", "Neighbours: Cr has 6 S at 2.39 Å and 2 Cr at 2.85 Å [CrS₆ octahedron]. S has 6 Cr at 2.39 Å.", "DFT ends in this structure both from the starting structure and from a learned potential's guess.", "Formation energy: −0.580 eV per atom, from antiferromagnetic bcc Cr (space group Im-3m) and orthorhombic S₈ (space group Fddd).", "Magnetism: antiferromagnetic, with no net moment. Spins are opposed in all of the Cr–Cr pairs at 2.85 Å and in none at 3.33 Å. The spins form alternating (001) layers, 2.8 Å apart. The moments within atomic spheres, whose radii are about 0.4 of each atom's shortest bond and so grow with it, are Cr ±2.30 μB.", "This is the lowest state found from 16 collinear starts. On the structure relaxed from parallel spins, rougher runs with fewer k-points give the states these energies in meV per Cr, by the share of Cr–Cr pairs that are opposed: this order (all at 2.77 Å, none at 3.39 Å, all at 4.38 Å and none at 5.87 Å), −76; all at 2.77 Å, 1/3 at 3.39 Å, 2/3 at 4.38 Å and 2/3 at 5.87 Å, −52; half at 2.77 Å, none at 3.39 Å, half at 4.38 Å and none at 5.87 Å, −44; all at 2.77 Å, 2/3 at 3.39 Å, 1/3 at 4.38 Å and 2/3 at 5.87 Å, −30; parallel, 0. With each relaxed and with the full k-points, this state lies 89 meV per Cr below parallel spins. The list leaves out further states, from −18.2 up.", "Band gap (vdW-DF-cx): none, so it is a metal. The density of states at the Fermi level, averaged over about 0.1 eV, is 0.65 per eV per atom."]}, "run_times": {"this_calculation": ["VASP, vdW-DF-cx single point, 19 runs (light settings): from 21 s (4 atoms, 81 k-points, spin-polarised) to 2.9 min (8 atoms, 192 k-points, spin-polarised) on 16 vCPUs, summing to 23 min.", "VASP, vdW-DF-cx single point, 4 runs (16 atoms, spin-polarised, light settings): from 90 s (120 k-points) to 3.6 min (192 k-points) on 32 vCPUs, summing to 10 min.", "The learned potential PET-OMat, finite-difference Hessian to precondition DFT's relaxation, 18 runs: from 5 s (4 atoms) to 9 s (8 atoms) on 4 vCPUs (AMD EPYC), summing to 2.2 min.", "VASP, vdW-DF-cx relaxation, 18 runs: from 1.7 min (4 atoms, 128 k-points, spin-polarised, 4 steps) to 25 min (8 atoms, 144 k-points, spin-polarised, 14 steps) on 16 vCPUs, summing to 2.5 h.", "VASP, vdW-DF-cx single point with band energies (4 atoms, 2,048 k-points, bands at 257 k-points, spin-polarised): 2.3 min on 16 vCPUs (AMD EPYC).", "Together these used 51 vCPU-hours."]}}